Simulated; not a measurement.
{"property": "core-level binding energies and their shifts (XPS)", "surface": "hydroxylated monoclinic ZrO₂(-111), with 4.5 bridging OH per nm²", "species": "What this step leaves on the surface.", "step": "Co-reactant's ligand exchange, on hydroxylated monoclinic ZrO₂(-111), with 4.5 bridging OH per nm²: first Hf(NMe₂)₄ binds at O–H and loses NMe₂ as HNMe₂; and in this step H₂O replaces the grafted group's NMe₂ with OH, releasing HNMe₂", "equation": "O–Hf(NMe₂)₃* + H₂O → O–Hf(NMe₂)₂(OH)* + HNMe₂", "notation": "A star marks what is bound to the surface. The atoms before a grafted atom count the surface's hydrogens that its ligands have taken, and it may be bonded to more. NMe₂ is dimethylamido.", "molecules": ["Hf(NMe₂)₄, tetrakis(dimethylamido)hafnium (TDMAH)", "H₂O, water", "HNMe₂, dimethylamine"], "structure_from": "r²SCAN+rVV10 in our DFT code relaxed it, after a search with a learned potential. In that functional the step's energy is -0.84 eV, where a negative one is downhill. That doesn't show that the step occurs, and the product may have lower forms.", "series": ["Core levels after a step on several surfaces: first Hf(NMe₂)₄ binds at X–H and loses NMe₂ as HNMe₂; and in this step H₂O replaces the grafted group's NMe₂ with OH, releasing HNMe₂, changing the surface", "Core levels after a step on hydroxylated monoclinic ZrO₂(-111), with 4.5 bridging OH per nm²: first M(NMe₂)₄ binds at O–H and loses NMe₂ as HNMe₂; and in this step H₂O replaces the grafted group's NMe₂ with OH, releasing HNMe₂, changing the central atom M", "Core levels after a step on hydroxylated monoclinic ZrO₂(-111), with 4.5 bridging OH per nm²: first HfL₄ binds at O–H and loses L as HL; and in this step H₂O replaces the grafted group's L with OH, releasing HL, changing the ligand L", "Core levels after a step on hydroxylated monoclinic ZrO₂(-111), with 4.5 bridging OH per nm²: first a precursor of Hf binds at O–H and loses NMe₂ as HNMe₂; and in this step H₂O replaces the grafted group's NMe₂ with OH, releasing HNMe₂, changing the rest of the precursor"], "slab": "The slab was cut from the bulk crystal, with 3 trilayers, of which the lowest is held. Water was split on it, at places that were sought with the learned potential PET-MAD and ranked in r²SCAN+rVV10. Its back has the same ending, which is held too. Here its cell has 79 O, 36 Zr, 24 H, Hf, 4 C and 2 N in all, on 1.33 nm², which makes 0.75 of the added species per nm². Every OH bridges two Zr, whereas half of those on the like face of HfO₂ are terminal, so the two differ in their sites as well as their cation.", "definition": "A binding energy is the energy that takes one electron out of that atom's core shell, with the other electrons relaxed and the nuclei held, as in the main line of an X-ray photoelectron spectrum (XPS). It counts from the clean face's vacuum level, with the substrate's own lines held where they are on the clean face, as spectra are aligned in practice. A measured spectrum counts from the sample's Fermi level, and so lies several eV lower, so it's the distances between the lines here, the substrate's included, that compare with one. A shift is this line less the other, so that a positive one is a higher binding energy. Its initial-state part is the change in the depth of the shell's Kohn–Sham level without a hole, and its final-state part is the rest, which is negative where the hole is better screened. Satellites, multiplets and vibrations are left out.", "method": "Plane-wave PAW DFT in VASP 6.6.1, in r²SCAN, HSE06 and PBEsol, all on that one structure, with a cutoff of 450 eV, real-space projectors, Gaussian smearing of 0.05 eV, the Γ point, and the Coulomb kernel cut off across the vacuum. The PAW files are O, Zr_sv, H, Hf_sv_GW, C and N_GW. Each energy is the difference of two self-consistent total energies, with and without the hole (ΔSCF). The hole is spherical and has no spin, and the rest of the core is frozen. The runs have no spin. The electron leaves the slab. Our own classical correction turns the thin slab, with a hole in every cell, into a thick solid with one hole. It treats the hole as a charge in a layered dielectric (after Komsa and Pasquarello, Phys. Rev. Lett. 110, 095505, 2013), whose permittivity is the slab's own answer to a field in r²SCAN. With a hole the bands' fillings are held, with few or no empty bands, so VASP's warnings of too few bands and of their order are expected. The energy is minimised until a step gains under 3 meV, or for at most 16 steps (twice, if those still gain over 30), in PBEsol from the ground state's orbitals, and then in each other functional from the last one's. That aims at the state which grows out of the ground state, though where the hole pulls an empty level down, electrons can drift into it. Charges are Bader's, from critic2, and count the hole's own. They're only a rough guide to a shift, since a hole makes its atom's basin swell, and the border between two atoms of one element moves easily. So a species' gain of Bader electrons overstates what the hole draws from the slab, most of all where its atom is bonded to the surface. A bond here is a distance within about 0.4 Å of the sum of two covalent radii.", "scale": "The calculation gives only differences, so each functional is made to match one measured line of each element, which no shift depends on: Hf 4f7/2 at 14.2 eV from the Fermi level in hafnium (as given by the X-Ray Data Booklet), with HSE06 made to match r²SCAN on HfCl4 gas instead; O 1s at 539.9 eV in H2O gas (as given by Ozaki et al., 2016); N 1s at 405.52 eV in NH3 gas (as given by Jana and Herbert, 2023); C 1s at 290.84 eV in CH4 gas (as given by Wang and Chong, 2025); Zr 3d5/2 at 178.8 eV from the Fermi level in zirconium (as given by the X-Ray Data Booklet), with HSE06 made to match r²SCAN on ZrCl4 gas instead. ", "known_errors": "Our lab check was on OH, water and small molecules on oxides, half of them on TiO₂. r²SCAN missed 14 measured shifts between two lines of one element in one sample by 0.30 eV on average, or 11% of their mean size (HSE06 by 0.31 eV and PBEsol by 0.29 eV), and by 1.1 at most, and had the right sign in 14 of the 14 of 0.2 eV or more. It missed 4 distances between lines of unlike elements by 0.34 eV on average, or 0.16% (HSE06 by 0.26 eV and PBEsol by 0.53 eV), and by 0.5 at most. That met our own marks. It had no case like this one, with such a species on this sort of substrate, so these values' errors may be larger. A transition metal's own line in a compound is less sure: r²SCAN missed 6 measured shifts of Ti, Cr, Fe and Co between gases by 0.45 eV on average, or 18% (HSE06 by 0.30 eV). The scale of Hf and Zr is set in a metallic crystal, and carries over to other materials less well. On such scales r²SCAN's binding energies of gases were off from measurements by -0.1 to +0.1 eV for Sn, -1.2 to -0.3 eV for Ti, -1.1 to -0.3 eV for Cr, +0.3 to +0.4 eV for Fe and +0.2 to +0.9 eV for Co (at most 0.3%), and no other element was tested. A distance between such a line and another element's has that error too, and shifts between like compounds should be surer. On the molecules by which we chose the PAW files, r²SCAN's shifts differed on average from those of all-electron PySCF, whose whole core relaxes, by 0.04 eV for Hf (2%; 3 molecules; 0.25 eV in the final-state part alone), 0.03 eV for O (2%; 8 molecules; 0.05 eV in the final-state part alone), 0.04 eV for N (1%; 8 molecules; 0.02 eV in the final-state part alone), 0.05 eV for C (1%; 10 molecules; 0.03 eV in the final-state part alone) and 0.05 eV for Zr (2%; 4 molecules; 0.05 eV in the final-state part alone). In tests on a few insulators and semiconductors, a line moved by 0.03 eV on average and 0.16 at most with the holes twice as far apart, at the same coverage (21 holes, in PBEsol); by 0.03 eV on average and 0.10 at most with a thicker slab (9 holes, in PBEsol); by 0.01 eV on average and 0.08 at most with a finer k-mesh (15 holes, in PBEsol); by 0.03 eV on average and 0.13 at most with a cutoff of 600 eV and exact projectors (9 holes, in r²SCAN). Between our thin slabs of one compound, the distance of the substrate's own lines from each other varies by up to about 0.4 eV (0.7 in SrTiO₃). No shift of a surface species from a free molecule was checked against measurements, and such a one also has the error of the face's vacuum level. The lines are for this coverage, and include the field of the species in the other cells. In three PBEsol tests outside metals, a quarter of the coverage moved a line by 0.14 to 0.37 eV, or 14 to 27% of the species' change to the vacuum level. A line also depends on its structure: bonds 0.02 Å shorter moved one molecule's Hf 4f by 0.22 eV.", "substrate": {"about": "Its own lines are of a hole on one atom near the clean slab's middle, which is only 5 Å under its outermost atoms, moved by their initial-state shifts to the mean of that element's atoms there.", "binding_energy_eV": {"Zr 3d5/2": {"r²SCAN": 186.1, "HSE06": 186.12, "PBEsol": 185.78}, "O 1s": {"r²SCAN": 534.66, "HSE06": 534.63, "PBEsol": 534.83}}, "standard_deviation_of_those_atoms'_levels_in_r²SCAN_eV": {"Zr": 0.05, "O": 0.22}, "electronic_permittivity_in_the_slab's_middle_in_r²SCAN": 4.9, "change_of_the_vacuum_level_from_the_clean_face's_in_r²SCAN_eV": -0.21}, "lines": [{"line": "Hf 4f7/2", "atom": "Hf1", "which_is": "Hf in C4H13HfN2O, bonded to 2 N and O, and to 2 O of the surface", "atoms_like_it_with_itself": 1, "bond_lengths_ang": {"N": [2.06, 2.16], "O": [2.09], "surface O": [1.89, 2.17]}, "height_over_the_clean_face's_outermost_heavy_atom_ang": 1.1, "binding_energy_eV": {"r²SCAN": 20.36, "HSE06": 20.34, "PBEsol": 20.07}, "shifts": [{"from": "free Hf(NMe2)4's Hf bonded to 4 N", "eV": {"r²SCAN": 0.16, "HSE06": 0.15, "PBEsol": 0.15}, "initial-state_part_in_r²SCAN_eV": 0.94, "final-state_part_in_r²SCAN_eV": -0.78}], "in_r²SCAN": {"bader_charge_without_and_with_the_hole_e": [2.46, 2.53], "species'_gain_of_bader_electrons_with_the_hole": 0.4, "correction_for_the_hole's_images_already_included_eV": 2.73}}, {"line": "O 1s", "atom": "O2", "which_is": "O in C4H13HfN2O, bonded to H and Hf, and to Zr of the surface", "atoms_like_it_with_itself": 1, "bond_lengths_ang": {"H": [0.96], "Hf": [2.09], "surface Zr": [2.22]}, "height_over_the_clean_face's_outermost_heavy_atom_ang": 0.9, "binding_energy_eV": {"r²SCAN": 536.85, "HSE06": 536.86, "PBEsol": 536.84}, "shifts": [{"from": "the substrate's own line", "eV": {"r²SCAN": 2.18, "HSE06": 2.23, "PBEsol": 2.02}, "initial-state_part_in_r²SCAN_eV": 1.01, "final-state_part_in_r²SCAN_eV": 1.17}, {"from": "free H2O's O bonded to 2 H", "eV": {"r²SCAN": -3.05, "HSE06": -3.04, "PBEsol": -3.06}, "initial-state_part_in_r²SCAN_eV": 0.22, "final-state_part_in_r²SCAN_eV": -3.27}], "in_r²SCAN": {"bader_charge_without_and_with_the_hole_e": [-1.35, -0.83], "species'_gain_of_bader_electrons_with_the_hole": 0.22, "correction_for_the_hole's_images_already_included_eV": 2.63}}, {"line": "N 1s", "atom": "N3", "which_is": "N in C4H13HfN2O, bonded to 2 C and Hf, and to Zr of the surface", "atoms_like_it_with_itself": 1, "bond_lengths_ang": {"C": [1.46, 1.47], "Hf": [2.16], "surface Zr": [2.44]}, "height_over_the_clean_face's_outermost_heavy_atom_ang": 1.0, "binding_energy_eV": {"r²SCAN": 402.65, "HSE06": 402.75, "PBEsol": 402.83}, "shifts": [{"from": "free Hf(NMe2)4's N bonded to 2 C and Hf", "eV": {"r²SCAN": -0.31, "HSE06": -0.25, "PBEsol": -0.3}, "initial-state_part_in_r²SCAN_eV": 0.74, "final-state_part_in_r²SCAN_eV": -1.05}], "in_r²SCAN": {"bader_charge_without_and_with_the_hole_e": [-1.31, -1.22], "species'_gain_of_bader_electrons_with_the_hole": 0.22, "correction_for_the_hole's_images_already_included_eV": 2.67}}, {"line": "C 1s", "atom": "C4", "which_is": "C in C4H13HfN2O, bonded to 3 H and N", "atoms_like_it_with_itself": 4, "bond_lengths_ang": {"H": [1.09, 1.1, 1.1], "N": [1.46]}, "height_over_the_clean_face's_outermost_heavy_atom_ang": 1.7, "binding_energy_eV": {"r²SCAN": 290.07, "HSE06": 290.1, "PBEsol": 290.02}, "shifts": [{"from": "free Hf(NMe2)4's C bonded to 3 H and N (the mean of 8 such atoms, at 290.92 eV in r²SCAN, which lie from 290.85 to 290.98)", "eV": {"r²SCAN": -0.85, "HSE06": -0.84, "PBEsol": -0.87}, "initial-state_part_in_r²SCAN_eV": 0.28, "final-state_part_in_r²SCAN_eV": -1.13}], "in_r²SCAN": {"bader_charge_without_and_with_the_hole_e": [0.35, -0.77], "species'_gain_of_bader_electrons_with_the_hole": 0.15, "range_of_the_like_atoms'_initial-state_shifts_from_this_one_eV": [-0.12, 0.12], "correction_for_the_hole's_images_already_included_eV": 2.73}}, {"line": "N 1s", "atom": "N5", "which_is": "N in C4H13HfN2O, bonded to 2 C and Hf", "atoms_like_it_with_itself": 1, "bond_lengths_ang": {"C": [1.45, 1.45], "Hf": [2.06]}, "height_over_the_clean_face's_outermost_heavy_atom_ang": 3.2, "binding_energy_eV": {"r²SCAN": 402.37, "HSE06": 402.41, "PBEsol": 402.56}, "shifts": [{"from": "free Hf(NMe2)4's N bonded to 2 C and Hf", "eV": {"r²SCAN": -0.59, "HSE06": -0.59, "PBEsol": -0.57}, "initial-state_part_in_r²SCAN_eV": 0.22, "final-state_part_in_r²SCAN_eV": -0.81}], "in_r²SCAN": {"bader_charge_without_and_with_the_hole_e": [-1.32, -1.21], "species'_gain_of_bader_electrons_with_the_hole": 0.21, "correction_for_the_hole's_images_already_included_eV": 2.96}}, {"line": "Zr 3d5/2", "atom": "Zr6", "which_is": "surface Zr bonded to 6 O, and to N of the species", "atoms_like_it_with_itself": 1, "bond_lengths_ang": {"O": [2.08, 2.09, 2.09, 2.19, 2.2, 2.31], "species N": [2.44]}, "height_over_the_clean_face's_outermost_heavy_atom_ang": -1.5, "binding_energy_eV": {"r²SCAN": 186.03, "HSE06": 186.06, "PBEsol": 185.7}, "shifts": [{"from": "the substrate's own line", "eV": {"r²SCAN": -0.08, "HSE06": -0.06, "PBEsol": -0.08}, "initial-state_part_in_r²SCAN_eV": -0.09, "final-state_part_in_r²SCAN_eV": 0.01}], "in_r²SCAN": {"bader_charge_without_and_with_the_hole_e": [2.65, 2.68], "correction_for_the_hole's_images_already_included_eV": 2.4}}, {"line": "O 1s", "atom": "O7", "which_is": "surface O bonded to 3 Zr, and to Hf of the species", "atoms_like_it_with_itself": 1, "bond_lengths_ang": {"Zr": [2.2, 2.22, 2.33], "species Hf": [2.17]}, "height_over_the_clean_face's_outermost_heavy_atom_ang": -1.0, "binding_energy_eV": {"r²SCAN": 534.63, "HSE06": 534.67, "PBEsol": 534.8}, "shifts": [{"from": "the substrate's own line", "eV": {"r²SCAN": -0.03, "HSE06": 0.03, "PBEsol": -0.03}, "initial-state_part_in_r²SCAN_eV": -0.06, "final-state_part_in_r²SCAN_eV": 0.03}], "in_r²SCAN": {"bader_charge_without_and_with_the_hole_e": [-1.36, -0.84], "correction_for_the_hole's_images_already_included_eV": 2.47}}, {"line": "Zr 3d5/2", "atom": "Zr8", "which_is": "surface Zr bonded to 6 O, and to O of the species", "atoms_like_it_with_itself": 1, "bond_lengths_ang": {"O": [2.06, 2.1, 2.17, 2.2, 2.22, 2.24], "species O": [2.22]}, "height_over_the_clean_face's_outermost_heavy_atom_ang": -1.3, "doubt": "Its energy was slow to settle, probably as electrons drifted into a level that the hole pulls down. So every functional's value may include some or all of that transfer, and a measured line may be split, or lie higher. ", "binding_energy_eV": {"r²SCAN": 186.4, "HSE06": 186.47, "PBEsol": 186.06}, "shifts": [{"from": "the substrate's own line", "eV": {"r²SCAN": 0.3, "HSE06": 0.35, "PBEsol": 0.27}, "initial-state_part_in_r²SCAN_eV": 0.19, "final-state_part_in_r²SCAN_eV": 0.11}], "in_r²SCAN": {"bader_charge_without_and_with_the_hole_e": [2.68, 2.72], "correction_for_the_hole's_images_already_included_eV": 2.41}}, {"line": "O 1s", "atom": "O9", "which_is": "surface O bonded to Zr, and to Hf of the species", "atoms_like_it_with_itself": 1, "bond_lengths_ang": {"Zr": [2.09], "species Hf": [1.89]}, "hydrogen_bonds": ["accepted from O, 2.07 Å from the H"], "height_over_the_clean_face's_outermost_heavy_atom_ang": 0.4, "binding_energy_eV": {"r²SCAN": 534.59, "HSE06": 534.56, "PBEsol": 534.75}, "shifts": [{"from": "the substrate's own line", "eV": {"r²SCAN": -0.07, "HSE06": -0.07, "PBEsol": -0.08}, "initial-state_part_in_r²SCAN_eV": -0.18, "final-state_part_in_r²SCAN_eV": 0.11}], "in_r²SCAN": {"bader_charge_without_and_with_the_hole_e": [-1.24, -0.75], "correction_for_the_hole's_images_already_included_eV": 2.59}}], "agreement_of_the_functionals": {"shifts_whose_sign_they_agree_on": 7, "shifts_whose_sign_they_disagree_on": 0, "other_shifts_within_0.1_eV_of_zero_in_one_or_more": 3, "their_mean_span": "0.05 eV, or 7% of the shifts' mean size"}, "clean_face's_top_atoms'_binding_energies_in_r²SCAN_eV": ["O bonded to H and 2 Zr, 0.0 Å deep: 535.68", "O bonded to H and 2 Zr, 0.3 Å deep: 536.22", "Zr bonded to 7 O, 1.2 Å deep: 186.55", "O bonded to 3 Zr, 1.2 Å deep: 534.07", "Zr bonded to 6 O, 1.7 Å deep: 185.88", "O bonded to 4 Zr, 2.6 Å deep: 534.58", "Zr bonded to 7 O, 2.0 Å deep: 186.24", "O bonded to 3 Zr, 1.8 Å deep: 534.34", "O bonded to 3 Zr, 2.8 Å deep: 534.17"], "structure": {"about": "In Å, with z along the outward normal. The atoms with lines are numbered, and the rest of the species and the slab's nearest atoms follow.", "cell_ang": [[11.97, 0.0, 0.0], [-4.981, 11.115, 0.0], [0.0, 0.0, 25.0]], "atoms": ["Hf1 0.00 0.00 0.00", "O2 0.89 1.87 -0.26", "N3 0.93 -1.94 -0.17", "C4 0.29 -3.02 0.58", "N5 -0.26 0.11 2.04", "Zr6 0.96 -2.07 -2.61", "O7 0.54 0.03 -2.10", "Zr8 1.46 2.02 -2.40", "O9 -1.74 -0.08 -0.75", "C -1.49 -0.25 2.72", "C 0.75 0.55 2.97", "H -1.33 -1.09 3.42", "H -1.88 0.59 3.31", "H -2.26 -0.54 2.01", "H 0.42 1.41 3.56", "H 1.67 0.84 2.45", "H 1.02 -0.25 3.68", "C 2.27 -1.72 0.39", "H -0.75 -3.13 0.28", "H 0.80 -3.98 0.39", "H 0.33 -2.82 1.65", "H 2.74 -0.84 -0.08", "H 2.23 -1.56 1.48", "H 2.92 -2.58 0.21", "H 0.54 2.69 0.10", "O 2.48 1.16 -3.97", "H -2.71 -1.89 -1.03", "O -0.34 -3.61 -2.12", "O 0.93 -2.43 -4.67", "O 2.94 -1.45 -2.82", "Zr -1.65 0.38 -2.79", "O 2.88 3.58 -2.34", "H 4.66 -1.42 -0.75", "O 0.35 3.85 -2.04", "O 2.18 -3.86 -2.35", "O -0.37 1.99 -3.62", "O 3.19 0.96 -1.45", "O -1.13 -1.56 -3.43", "H -1.73 -5.16 -0.73", "O 5.08 -2.20 -1.14", "H 3.67 1.51 -0.83", "O -3.62 -0.21 -2.72", "O -3.21 -2.63 -1.42", "O -2.70 2.22 -2.59", "O -1.27 -5.91 -1.11", "Zr 0.66 -5.49 -2.39", "Zr 4.11 -3.26 -2.83", "Zr 1.62 5.36 -2.78", "O 2.35 -6.44 -1.37"]}, "run_times": ["the ground state of a slab in VASP, in PBEsol and then r²SCAN and then HSE06, with its answer to a field (146 atoms): 3,929 s on 16 vCPUs (AMD EPYC).", "a core hole of a slab in VASP, in PBEsol and then r²SCAN and then HSE06, 9 runs (146 atoms): 2,102 to 4,251 s each on 16 vCPUs (AMD EPYC, Intel Xeon)."]}